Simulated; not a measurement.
{"formula": "Cs2ScInI6", "space_group": "Fm-3m", "property": "spin–orbit splittings at the band edges", "method": {"name": "r²SCAN with spin–orbit coupling", "program": "dft", "known_error": "In our tests on 11 semiconductors with no atom heavier than tellurium, r²SCAN's split-off energies were typically 5% under the measured ones (in Carrier and Wei, arXiv:cond-mat/0403409), while its gaps are usually too narrow, and its spin splittings have had only one test against measurement (Sakano et al., arXiv:1205.3005)."}, "notes": ["The bands, and so the gap, were made self-consistent with spin–orbit coupling, with no atom moved.", "The crystal has an inversion, which with time reversal keeps every level twofold, so no band's spins are split.", "The remaining notes are on the crystal's structure and ground state.", "The gap of a halide in r²SCAN+rVV10 is typically 25 to 35% too narrow, by our tests."], "structure": {"cell": {"a": 12.206}, "sites": [["Cs", "8c", 0.25, 0.25, 0.25], ["Sc", "4a", 0, 0, 0], ["In", "4b", 0.5, 0.5, 0.5], ["I", "24e", 0.2355, 0, 0]], "relaxed_in": "r²SCAN+rVV10", "starting_structure": "a calculated one from the Materials Project"}, "values": {"r²SCAN_gap_without_the_coupling_eV": 1.87, "r²SCAN_gap_with_the_coupling_eV": 1.83, "valence_top_at": "L", "conduction_bottom_at": "X", "valence_spin_splitting_meV": 0, "valence_spin_splitting_coefficient_α_eV_Å": 0, "conduction_spin_splitting_meV": 0, "conduction_spin_splitting_coefficient_α_eV_Å": 0}, "ground_state": {"method": "r²SCAN+rVV10", "program": "dft", "energy_above_hull_meV_per_atom": 46, "magnetic_order": "none"}, "notes_on_the_results": {"notes": ["Without the coupling, the conduction edge at X has three levels within 300 meV. With it, the second pair of levels there lies 277 meV higher than the first, and the third 329 meV higher. The closest fit to one threefold level has a split-off energy of 72 meV. That doesn't count as a value, since unrelated levels can fit an energy so far under their spread by chance.", "Without the coupling, the valence edge isn't a threefold level that lies clear of the other bands, so it gets no split-off energy."]}, "run_times": {"this_property": ["r²SCAN single point, 2 runs (10 atoms): 8 s (3×3×3 k-mesh) and 11 s (5×5×5 k-mesh) on 4 vCPUs (Intel Xeon).", "r²SCAN single point with band energies, 2 runs (10 atoms, 3×3×3 k-mesh): 16 s (bands at 22 k-points) and 20 s (bands at 20 k-points) on 4 vCPUs (Intel Xeon).", "r²SCAN+SOC single point with band energies (10 atoms, 3×3×3 k-mesh, with a search for the band edges over many further k-points): 5 s on 16 vCPUs (AMD EPYC).", "Together these used 5.0 vCPU-minutes."]}}